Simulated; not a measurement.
{"formula": "Ti2Co3Pt3", "space_group": "Pmmm", "property": "magnetic ground state among collinear orders", "method": {"name": "r²SCAN", "program": "dft", "known_error": "On metals of V to Ni other than oxides and halides in our tests, it told rightly whether a magnet has a net moment or is an antiferromagnet in 82 of 96, made strong magnets' net moments 14% too large on average, and gave moments to 13 of 22 that have no magnetic order. Its competing phases and elements may have used any of our builds. Put on one zero, their energies agreed within 0.13 meV per atom in nine of ten, but about one magnetic run in fifty ended in another state."}, "notes": ["The moments are spins alone, and a site's is that within a sphere whose radius is about 0.4 of its atom's shortest bond.", "A label such as Co1 counts that element's sites, in the structure's order.", "The values with spin–orbit coupling rest on a further run, with no atom moved and the spins started along c. All the others leave it out.", "Moments that are too large can reverse the polarisation's sign, as they do in iron.", "r²SCAN puts the magnetic metals Cr, Fe and Co too low in energy beside many of their compounds, so one that has been made can seem unstable, most of all where that element is among its competing phases.", "In our tests r²SCAN made most magnetic metals' net moments too large, a few by over half. A weak moment can be several times too large, and even a large one may not be real."], "caution": "Some of these results are doubtful; see the notes after them.", "values": {"magnetic_order": "ferrimagnetic", "kind_of_order_is_decided_in_this_method": true, "net_moment_μB_per_formula_unit": 2.69, "magnetisation_T": 0.29, "site_moments_μB": {"Ti": -0.52, "Co1": 1.32, "Co2": 1.31, "Co3": 1.65, "Pt1": 0.1, "Pt2": 0.06}, "spin_polarisation_at_fermi_level_percent": -81, "with_spin_orbit": {"sizes_of_spin_moments_μB": {"Ti": 0.51, "Co": {"from": 1.31, "to": 1.65}}, "net_spin_moment_μB_per_formula_unit": 2.74}, "without_it_on_the_same_k_points": {"sizes_of_spin_moments_μB": {"Ti": 0.52, "Co": {"from": 1.31, "to": 1.66}}, "net_spin_moment_μB_per_formula_unit": 2.73}, "list_of_orders": [{"order": "parallel spins on Co1, Co2 and Co3 with Ti opposed", "energy_meV_per_magnetic_atom": 0}, {"order": "spins opposed in none of the Co1–Co2 pairs at 2.66 Å and half of the Co2–Co3 pairs at 3.79 Å", "energy_meV_per_magnetic_atom": 55}, {"order": "spins opposed in half of the Co1–Co2 pairs at 2.66 Å and none of the Co2–Co3 pairs at 3.79 Å", "energy_meV_per_magnetic_atom": 69}]}, "structure": {"cell": {"a": 3.746, "b": 3.781, "c": 7.573}, "sites": [["Ti", "2q", 0, 0, 0.2374], ["Co", "1b", 0.5, 0, 0], ["Co", "1e", 0, 0.5, 0], ["Co", "1g", 0, 0.5, 0.5], ["Pt", "1d", 0.5, 0, 0.5], ["Pt", "2t", 0.5, 0.5, 0.242]], "relaxed_in": "r²SCAN", "starting_structure": "a calculated one from the Alexandria database"}, "ground_state": {"method": "r²SCAN", "program": "dft", "energy_above_hull_meV_per_atom": 6}, "notes_on_the_results": {"notes": ["By their coarse meshes of k-points, the list's energies can be several meV off.", "The polarisation is averaged over about 0.1 eV, and is negative since it favours the minority spin.", "This is the lowest state found from 17 collinear starts. The list's distances and energies, per Co, are from rougher runs with fewer k-points, on the structure relaxed from parallel spins. With the two compared states relaxed and with the full k-points, the best other state whose large spins aren't parallel lies 54 meV per Co higher. The list leaves out further states, from +86 up."]}}